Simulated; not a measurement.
{"formula": "SrNiO3", "space_group": "P6_3/mmc", "property": "core-level shift in X-ray photoemission", "of": {"line": "O 1s", "reference": "IrO₂, in space group 136"}, "method": {"name": "r²SCAN without a U or spin–orbit coupling, with a core electron taken out of one atom in a supercell of 60 atoms, and the valence electrons relaxed (ΔSCF). Our own script subtracts the reference crystal's result", "program": "VASP 6.6.1, with our DFT code and pydefect 0.10.1 for a charged supercell's images", "known_error": "In our tests on 16 lines of oxides with a gap, 11 shifts were 0.4 to 1.5 eV above the measured ones, by 1.1 on average, and the others, which were Ti's and those of the narrow-gap Bi₂O₂Se, were up to 0.8 below them."}, "notes": ["The hole leaves the supercell charged. The screening part includes a correction of +0.41 eV for its periodic images, with the electrons' permittivity of 4.6 to 8.1 that our DFT code gives in r²SCAN.", "Counted from the valence band's top, as the known error's measurements of such crystals are too, a shift tells as much of that top as of the atom's charge. Counted from the Fermi level, as most spectra are, the line would lie higher by up to that top's real distance from the conduction band. The top is r²SCAN's, whose error differs between kinds of state, so a small shift between two crystals with unlike tops may be the functional's.", "A positive shift is a higher binding energy than the reference's. The initial-state part is from the level's depth in the ground state, and the screening part is positive where the hole is screened less well than in the reference. Satellites, vibrations and surfaces are left out.", "The level's depth is from the crystal's own cell, and the screening part from two runs of the supercell with the same settings, with the hole and without. There the hole's atom is a species of its own, and the others may have softer PAW files.", "The reference was calculated at its measured structure.", "The remaining notes are on the crystal's structure and ground state.", "In a compound of low-spin Fe, Co or Ni without moments, the gap in r²SCAN+U can be too wide as well as too narrow."], "caution": "The crystal's structure or ground state is in some doubt; see the notes after the results.", "values": {"binding_energy_from_the_valence_band_top_eV": 528.03, "binding_energy_shift_eV": -1.97, "initial_state_part_eV": -2.59, "screening_part_eV": 0.62, "counted_from": "the valence band's top", "reference_counted_from": "the Fermi level"}, "structure": {"cell": {"a": 5.379, "c": 4.735}, "sites": [["Sr", "2c", "1/3", "2/3", 0.25], ["Ni", "2a", 0, 0, 0], ["O", "6h", 0.8459, 0.6918, 0.25]], "relaxed_in": "r²SCAN+U (U = 2.4 eV on Ni)", "starting_structure": "a calculated one from the Materials Cloud three-dimensional crystals database, as copied in the data set Massive Atomic Diversity"}, "ground_state": {"method": "r²SCAN+U", "program": "our DFT code", "energy_above_hull_meV_per_atom": 17, "magnetic_order": "none"}, "notes_on_the_results": {"notes": ["The remaining notes are on the crystal's structure and ground state.", "The crystal lies 17 meV per atom above another structure of this formula, one from our own calculations in space group Pnma."]}, "run_times": {"this_property": ["Our DFT code, r²SCAN DFPT permittivity and Born charges with their ground state (10 atoms, 6×6×6 k-mesh, 6×6×6 k-mesh for the density and further k-points of its own for the field's response): 9 s on 16 vCPUs (AMD EPYC).", "pydefect, image-charge correction: 2 s on 4 vCPUs (AMD EPYC).", "Its runs, timed or not, include those on its reference."]}}